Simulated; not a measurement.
{"title": "The binding of Ni–P pairs in Cu", "host": {"structure": "face-centred cubic", "space_group": "Fm-3m (225)", "sites_in_the_supercell": 108, "its_shortest_side_Å": 10.7}, "method": "Plane-wave PAW DFT in VASP 6.6.1, at 0 K and with no zero-point energy, in one periodic supercell of the ideal crystal. The learned potential PET-MAD proposed starts, and r²SCAN relaxed them. PBEsol and RPBE are single points on those structures, scaled to each one's own volume, and might themselves prefer others. All three share r²SCAN's corrections for a denser k-mesh and for elastic images. Relaxations were at a fixed lattice, at 420 eV on a 2×2×2 shifted mesh. The pairs' began shaken, and any symmetry that they nearly ended with was then made exact. The guests' values are from final single points at 500 eV, on a 4×4×4 shifted mesh, with Gaussian smearing of 0.2 eV extrapolated to none. The denser mesh is 6×6×6 shifted, with r²SCAN's density held, so VASP warns of its stress and forces, which aren't used. The potential relaxed 16 placings of the pair, and r²SCAN 3 of those: the nearest few, and the potential's lowest. So a lower form, or a bound one further apart, can have been missed. Sites are compared without the correction for images, with a replaced atom going to the bulk. Alone, Ni was relaxed with spin. No lone moment over 0.15 μB lasted, so the pairs were first relaxed without spin, and their final points started with moments of one sign. A run with spin began with a few cycles of PBEsol+U, which aren't meant to converge, so that its moments started full. No value has a U.", "definitions": "A binding energy is the total energy of the two lone guests' cells, less that of the pair's cell and the perfect one, so it's positive where they attract. It's corrected for each cell's elastic energy with its periodic images, by point dipoles in an anisotropic continuum, from r²SCAN's stresses and stiffness in all three methods. Each guest is on the site that r²SCAN found lowest for it alone, of those listed as tried, and may shift in a pair. Only the lowest place of each sort is given, and another, such as a second kind of void, can lie within 0.03 eV. The host lacks only the atoms that the guests replace. No further vacancy, antisite or third guest takes part, and nothing precipitates, though any of those may lie far lower. Spins are collinear, with no spin–orbit coupling. A relaxation volume is that by which the free crystal would swell, and a moment is that in the atom's own sphere. A guest's neighbours are the host's atoms up to 0.35 Å beyond its nearest. A lone guest's offset of under 0.1 Å from its site may only be left from a shaken start.", "lab_check": "Pairs of two substitutional guests narrowly missed one of our marks against measurements. For five first-neighbour pairs of In in Cu and Ag, measured by perturbed angular correlation (tabulated by Baumvol et al., Phys. Rev. B 22, 5115), r²SCAN's mean error is 0.032 eV, or 29% of their mean binding, where the mark was 30%. But its mean error in their differences is 78% of the mean difference, where the mark was 70%. The sign is right in those five, and in five of six others of In in Ag (measured by Sternik and Królas). The sixth, In–Mn, attracts in the lab, while r²SCAN finds next to no binding. No other host, and no non-metal guest, was checked.", "known_errors": "The cell's size is probably the largest error. Going from 108 to 256 atoms moved r²SCAN's binding energy of the closest pair by 0.004 eV (2%) for Al–Al in Cu and 0.005 (10%) for Cu–Cu in Al, but by 0.08 (48%) for Ti–O in Al, whose greatest fell by 0.06 (60%). So one of under about 0.1 eV may be the cell's, even where the methods agree. Relaxing at the coarser settings can leave 0.02 eV, which is 20% of a weak binding of 0.1 eV. In five cases, denser meshes moved r²SCAN's by up to 0.024 eV (at most 14% of a case's largest), and the other two methods', with the shared correction, by up to 0.04 (at most 42%). In two, a higher cutoff with harder datasets moved them by up to 0.008 eV (5%). Those tests moved a lone guest's relaxation volume by up to 1.3 Å³ (20%). A harder search with the same potential, from another seed, found no lower pair in 6 of 6 cases. All these tests were in Al or Cu, but for one of the self-consistent mesh in Mo. Halving the smearing moves a binding energy by 0.005 eV on average (5% of a weak one), and by up to 0.025. No second code has repeated these values.", "host's_volume_per_atom_Å³": {"r²SCAN": 11.39, "PBEsol": 11.31, "RPBE": 12.41}, "lone_guests_in_r²SCAN": {"Ni": {"site": "in place of Cu", "neighbours_Å": "12 Cu at 2.52", "off_its_site_Å": 0.0, "Bader_charge": -0.06, "moment_μB": 0.0, "relaxation_volume_Å³": -1.1, "principal_elastic_dipoles_eV": [-1.1, -1.1, -1.1]}, "P": {"site": "in place of Cu", "other_sites_tried_eV_above_it": {"between the sites": 2.35}, "neighbours_Å": "12 Cu at 2.53", "off_its_site_Å": 0.0, "Bader_charge": -0.57, "relaxation_volume_Å³": 1.1, "principal_elastic_dipoles_eV": [1.2, 1.2, 1.2]}}, "pairs": [{"distance_Å": 2.29, "binding_energy_eV": {"r²SCAN": 0.152, "PBEsol": 0.147, "RPBE": 0.133}, "of_which_the_corrections_eV": {"for_images": 0.0, "to_the_densest_mesh": -0.032}, "r²SCAN": {"their_sites'_distance_Å": 2.53, "shared_neighbours": 4, "change_in_relaxation_volume_Å³": -0.2, "host's_largest_move_Å": 0.04, "Ni": {"neighbours_Å": "4 Cu at 2.51, 2 Cu at 2.53, 4 Cu at 2.56, 1 Cu at 2.58", "off_its_site_Å": 0.09, "Bader_charge": -0.03, "moment_μB": 0.0}, "P": {"neighbours_Å": "4 Cu at 2.49, 2 Cu at 2.52, 4 Cu at 2.59, 1 Cu at 2.66", "off_its_site_Å": 0.14, "Bader_charge": -0.52, "moment_μB": 0.0}}}, {"distance_Å": 3.61, "binding_energy_eV": {"r²SCAN": -0.033, "PBEsol": -0.028, "RPBE": -0.031}, "of_which_the_corrections_eV": {"for_images": 0.0, "to_the_densest_mesh": -0.026}, "r²SCAN": {"their_sites'_distance_Å": 3.57, "shared_neighbours": 4, "change_in_relaxation_volume_Å³": -0.1, "host's_largest_move_Å": 0.03, "Ni": {"neighbours_Å": "4 Cu at 2.50, 4 Cu at 2.52, 4 Cu at 2.53", "off_its_site_Å": 0.03, "Bader_charge": -0.07, "moment_μB": 0.0}, "P": {"neighbours_Å": "8 Cu at 2.52, 4 Cu at 2.53", "off_its_site_Å": 0.01, "Bader_charge": -0.56, "moment_μB": 0.0}}}, {"distance_Å": 4.39, "binding_energy_eV": {"r²SCAN": 0.005, "PBEsol": 0.006, "RPBE": 0.003}, "of_which_the_corrections_eV": {"for_images": 0.0, "to_the_densest_mesh": -0.021}, "r²SCAN": {"their_sites'_distance_Å": 4.37, "shared_neighbours": 2, "change_in_relaxation_volume_Å³": -0.1, "host's_largest_move_Å": 0.04, "Ni": {"neighbours_Å": "6 Cu at 2.51, 6 Cu at 2.52", "off_its_site_Å": 0.01, "Bader_charge": -0.06, "moment_μB": 0.0}, "P": {"neighbours_Å": "3 Cu at 2.52, 7 Cu at 2.53, 2 Cu at 2.54", "off_its_site_Å": 0.01, "Bader_charge": -0.57, "moment_μB": 0.0}}}], "greatest_binding_energy_of_these_eV": {"r²SCAN": 0.152, "PBEsol": 0.147, "RPBE": 0.133}, "the_methods'_agreement": {"the_closest_form": "attracts in r²SCAN, PBEsol and RPBE", "each_method's_lowest_form": "attracts in r²SCAN, PBEsol and RPBE", "methods_that_prefer_another_form_than_r²SCAN's_by_over_0.02_eV": "none"}, "pairing_constant": {"about": "The number of pairs over the product of the lone guests' numbers, all three counted per host atom, in a dilute solution at equilibrium. It's summed over the listed forms that bind, each by its number of orientations, and has no vibrational or magnetic entropy, so it's good only to an order of magnitude at best. It's less sure where a lone guest rattles on its site, as F does in Cu, whose 24 orientations could as well count as one. The guests may not move fast enough to reach it.", "log10_at_100_°C": {"r²SCAN": 3.1, "PBEsol": 3.1, "RPBE": 2.9}, "log10_at_400_°C": {"r²SCAN": 2.3, "PBEsol": 2.3, "RPBE": 2.2}}, "atoms_near_r²SCAN's_lowest_pair_Å": "Ni 0.00 0.00 0.00; P 1.62 -1.62 0.00; Cu 1.72 0.08 1.82; Cu 1.72 0.08 -1.82; Cu -0.08 -1.72 1.82; Cu -0.08 -1.72 -1.82; Cu 3.49 0.06 0.00; Cu -0.06 -3.49 0.00; Cu 1.71 1.86 0.00; Cu -1.86 -1.71 0.00; Cu -1.84 0.07 1.78; Cu -0.07 1.84 1.78; Cu -1.84 0.07 -1.78; Cu -0.07 1.84 -1.78; Cu -1.83 1.83 0.00; Cu 1.72 -3.50 1.78; Cu 1.72 -3.50 -1.78; Cu 3.50 -1.72 1.78; Cu 3.50 -1.72 -1.78; Cu 3.50 -3.50 0.00", "doubts": ["Some of these results are doubtful; see the notes after them."], "notes_on_the_results": {"doubts": ["At 3.61 and 4.39 Å, the correction to the densest mesh is over half the size of r²SCAN's binding energy, and a denser one could change it again. The methods share that correction, so their agreement doesn't test it."]}, "run_times": ["a reference's energy against its size, by r²SCAN in VASP (1 atoms): 138 s on 32 vCPUs (AMD EPYC).", "a reference's energy against its size, by PBEsol in VASP (1 atoms): 50 s on 32 vCPUs (AMD EPYC).", "a reference's energy against its size, by RPBE in VASP (1 atoms): 55 s on 32 vCPUs (AMD EPYC).", "a relaxation by r²SCAN at the quick settings, in VASP, 12 runs (108 to 109 atoms): 539 to 5,994 s each on 32 vCPUs (AMD EPYC, Intel Xeon).", "the strained host, for its stiffness, by r²SCAN in VASP, 6 runs (1 atoms): 391 to 592 s each on 32 vCPUs (AMD EPYC).", "tests of the perfect cell for a distortion and a moment, by r²SCAN in VASP (108 atoms): 4,659 s on 32 vCPUs (AMD EPYC).", "a single point by r²SCAN at the final settings, and on a denser mesh with its density held, in VASP, 8 runs (108 to 109 atoms): 1,331 to 32,070 s each on 32 vCPUs (AMD EPYC, Intel Xeon).", "a search with the learned potential PET-MAD, 5 runs: 32 to 179 s each on 8 vCPUs (AMD EPYC, Intel Xeon).", "a single point by PBEsol at the final settings, in VASP, 6 runs (108 atoms): 366 to 2,475 s each on 32 vCPUs (AMD EPYC, Intel Xeon).", "a single point by RPBE at the final settings, in VASP, 6 runs (108 atoms): 449 to 3,368 s each on 32 vCPUs (AMD EPYC, Intel Xeon)."]}